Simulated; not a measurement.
{"formula": "Li6Pu2O7", "space_group": "P-1", "property": "orbital make-up of the electronic states", "method": {"name": "r²SCAN+U (U = 1 eV on Pu), with Löwdin's projections of the states", "program": "dft", "known_error": "We haven't tested it with a U on an f shell, and without a U another choice of orbitals often changes a share by 10 to 60% of itself, and typically moves a centre by 0.1 eV, or by 0.3 for an early metal's d and 0.7 for a metal's p."}, "notes": ["The DFT code projects the states on free atoms' orbitals, made orthogonal by Löwdin's method, and our own script averages over energy, so counts and shares are approximate.", "A shell's centre is the mean energy of the middle 80% of its filled states, over all its element's atoms, and its marks are the means around their 10% and 90% points. Its count includes its share of the bonds, so a formally empty shell has one too.", "What a shell has below the lowest energy that is counted, as in the 2s bands of N, O and F, is left out, so its count can be short.", "Energies are from the valence-band top, and states are counted down to −12 eV. A shell may have gaps between its marks, so its centre is a mean and needn't be a level. Weight in a distant band can pull a mark far out, and the centre too.", "The U lowers the filled states of the shell that it acts on and raises the empty ones, so these figures depend on its size.", "In reality the 5f states of Pu are much changed by spin–orbit coupling and by correlation, which are left out, so their figures are only a rough guide.", "The shares of the highest filled and the lowest empty state are means over any states that are degenerate with them. Those within 0.3 eV can differ, since a flatter band nearby can outweigh that state.", "The rest of the states lies in shells that aren't named, such as most elements' outer s, or in no orbital, as between the atoms. Most metals' empty p shells aren't projected on, so their neighbours' counts and shares take in part of that weight.", "The d shell of Pu is wide enough to take in part of the neighbours' states, so its weight in the filled states can be too high.", "The remaining notes are on the crystal's structure and ground state.", "With spin–orbit coupling a gap in r²SCAN+U is usually too narrow, so it needn't be nearer the real one than the gap without.", "r²SCAN+U can choose the wrong magnetic order, or give one to a crystal that really has none."], "caution": "The crystal's structure or ground state is in some doubt; see the notes after the results.", "values": {"filled_shells": {"Pu 6d": {"electrons_per_atom": 1.5, "centre_eV": -3.43, "lower_mark_eV": -4.2, "upper_mark_eV": -2.2}, "Pu 5f": {"electrons_per_atom": 4.8, "centre_eV": -1.12, "lower_mark_eV": -3.0, "upper_mark_eV": -0.1}, "O 2p": {"electrons_per_atom": 5.0, "centre_eV": -2.6, "lower_mark_eV": -3.8, "upper_mark_eV": -1.3}}, "shares_within_0.3_eV_of_the_valence_band_top_percent": {"Pu 5f": 70, "O 2p": 27, "Pu 6d": 1, "the rest": 3}, "shares_within_0.3_eV_of_the_conduction_band_bottom_percent": {"Pu 5f": 88, "O 2p": 8, "Pu 6d": 2, "the rest": 3}, "shares_of_the_highest_filled_state_percent": {"Pu 5f": 72, "O 2p": 25, "the rest": 2}, "shares_of_the_lowest_empty_state_percent": {"Pu 5f": 89, "O 2p": 6, "Pu 6d": 2, "the rest": 3}}, "structure": {"cell": {"a": 5.915, "b": 5.653, "c": 5.975, "alpha": 66.95, "beta": 86.42, "gamma": 85.31}, "sites": [["Li", "2i", 0.1713, 0.2116, 0.1607], ["Li", "2i", 0.1284, 0.4158, 0.6641], ["Li", "2i", 0.5291, 0.7682, 0.5719], ["Pu", "2i", 0.3316, 0.7451, 0.0587], ["O", "1a", 0, 0, 0], ["O", "2i", 0.1798, 0.4303, 0.342], ["O", "2i", 0.3399, 0.5044, 0.8359], ["O", "2i", 0.4506, -0.0075, 0.248]], "relaxed_in": "r²SCAN+U (U = 1 eV on Pu)", "starting_structure": "a calculated one from the Open Quantum Materials Database"}, "ground_state": {"method": "r²SCAN+U", "program": "dft", "energy_above_hull_meV_per_atom": 48, "magnetic_order": "antiferromagnetic"}, "notes_on_the_results": {"notes": ["The remaining notes are on the crystal's structure and ground state.", "The crystal's relaxation moved far from the starting structure.", "The ground state's moments on plutonium are the spins alone, without the orbital moments that spin–orbit coupling brings. The real moments on plutonium, and their order, may be quite different, or they may vanish.", "The electrons with a U may settle in several states, and this is the lowest that a search found in this cell."]}, "run_times": {"this_property": ["r²SCAN+U single point with density of states (30 atoms, 60 k-points, 560-point k-mesh for the density of states, spin-polarised): 3.6 min on 16 vCPUs (Intel Xeon)."]}}